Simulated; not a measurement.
{"formula": "Ca3Zr2SnN6", "space_group": "C2/m", "property": "band gap", "method": {"name": "HSE06, without phonons or spin–orbit coupling, but for the values that name the coupling", "program": "dft", "known_error": "In our tests on 150 semiconductors to which it gave 1 to 4 eV, HSE06 missed the measured gap by 0.3 eV on average, and was up to about 1 eV too narrow in ionic ones."}, "notes": ["The change that spin–orbit coupling makes to the gap is from HSE06 made self-consistent with it.", "Coordinates of k are in the reciprocal axes of the conventional cell."], "structure": {"cell": {"a": 5.729, "b": 9.921, "c": 5.914, "beta": 108.83}, "sites": [["Ca", "2a", 0, 0, 0], ["Ca", "4g", 0, 0.3338, 0], ["Zr", "4h", 0, 0.1669, 0.5], ["Sn", "2d", 0, 0.5, 0.5], ["N", "4i", 0.235, 0, 0.7184], ["N", "8j", 0.2413, 0.3311, 0.7174]], "relaxed_in": "r²SCAN", "starting_structure": "a calculated one from the Alexandria database"}, "values": {"band_gap_eV": 2.05, "gap_type": "indirect", "valence_top_at": "Γ", "conduction_bottom_at": "zone-boundary point k = (0, 1, 0)", "least_direct_gap_eV": 2.53, "least_direct_gap_at": "zone-boundary point k = (0, 1, 0)", "band_gap_with_spin_orbit_eV": 2.02, "least_direct_gap_with_spin_orbit_eV": 2.53}, "ground_state": {"method": "r²SCAN", "program": "dft", "energy_above_hull_meV_per_atom": 48, "band_gap_eV": 1.41, "band_gap_with_spin_orbit_eV": 1.39, "magnetic_order": "none"}, "run_times": {"this_property": ["HSE06 single point with band energies, 3 runs (12 atoms): from 10 s (3×3×3 k-mesh, bands at 1 k-point) to 21 s (100 k-points, bands at 6 k-points) on 16 vCPUs (AMD EPYC), summing to 48 s.", "HSE06+SOC single point with band energies (12 atoms, 3×3×3 k-mesh, bands at 1 k-point): 46 s on 16 vCPUs (AMD EPYC).", "Together these used 25 vCPU-minutes."]}}